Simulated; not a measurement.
{"material": "amorphous C₃₈Si₃₈H₂₄ at 2.109 g/cm³", "nominal_atomic_percent": {"C": 38.0, "H": 24.0, "Si": 38.0}, "how_its_cells_were_made": "Learned potentials (NEPs) cooled 6 melts of about 120 atoms (starting temperature 3400 to 3600 K) at 7.4 to 32 K/ps, at the stated density. Of several coolings of each, the amorphous one of lowest energy was annealed by the learned potential PET-MAD. The amorphous ones were 5 from the NEP fitted to PBEsol. VASP, in r²SCAN+rVV10 without spin, then relaxed each glass's atoms at 0 K. Springs hindered gas molecules from forming while it was hot. The density is an input. So fast a quench leaves far more dangling bonds than a real film has, and the composition may really crystallise or unmix.", "remarks": ["Some of these results are doubtful; see the notes after them."], "cells": 5, "density": {"method": "It's an input.", "g_per_cm3": 2.11}, "pressure": {"method": "The static pressure at that density, in r²SCAN+rVV10 by our DFT code.", "known_error": "It was within 1.5 GPa of VASP's in 19 films. It depends on the quench, and isn't a prediction of a deposited film's stress.", "gpa": -5.9}, "thermal_conductivity": {"method": "Calculated by the harmonic theory of Allen and Feldman, in r²SCAN+rVV10 without spin, by our plane-wave PAW DFT code. That relaxed each cell's atoms again at its volume, to 0.003 eV/Å, and found its force constants by perturbation theory, at 500 eV and the k-point (¼, ¼, ¼). They were interpolated to 4×4×4 wavevectors, with the long-ranged forces of the Born charges. Those forces are left out in cells 1 and 3, where the filled and empty levels at that k-point, which may be a defect's, lie within 0.5 eV, and the levels there are smeared by 0.05 eV. A mode's diffusivity sums its couplings to the others by the heat flux, and we gave that sum's delta function a Gaussian's standard deviation of 1.7 to 1.8 meV, which is four spacings of the lower half of the modes. The modes have Bose–Einstein statistics, and the structure is frozen at every temperature. Anharmonicity, the long free paths of sound waves, any electrons' heat and a film's interfaces are left out.", "known_error": "It failed its check, and can read far too low. For 17 films of silicon nitride, silicon and carbon at room temperature, it gave a median 0.7 of the measured value, and 0.4 to 1.0 for eight in ten. It told them apart no better than one constant does. Hydrogenated silicon came out at a third of the measured value, and a bulk diamond-like carbon at under a tenth. Three carbon films read 0.8 to 1.5 at room temperature, and 0.4 to 0.9 at 100 K.", "numerical_tests": "In tests on ten networks' cells, more k-points moved the value at 300 K by 1% or less, and the Born charges' forces by up to 3%. Twice the atoms raised silicon's by 11%. VASP's force constants, with our own sum, agreed within about 1% in one cell.", "cautions": ["Some of these results are doubtful; see the notes after them."], "at_300_k_w_per_m_k": 0.826, "its_standard_error_over_the_cells": 0.02, "by_cell_at_300_k_w_per_m_k": {"1": 0.812, "2": 0.775, "3": 0.826, "4": 0.89, "5": 0.824}, "thermal_diffusivity_at_300_k_mm2_per_s": 0.468, "by_temperature_w_per_m_k": {"100 K": 0.35, "150 K": 0.533, "200 K": 0.664, "250 K": 0.758, "300 K": 0.826, "400 K": 0.912, "500 K": 0.962, "600 K": 0.993}, "notes_on_the_results": {"cautions": ["In every cell, halving or doubling the Gaussian changes the value at 100 K by 15 to 22%."]}}, "minimum_thermal_conductivity": {"method": "Cahill and Pohl's formula, for comparison, with the speeds of sound from Voigt's averages of VASP's r²SCAN+rVV10 elastic constants. For those a learned potential proposed how the ions follow a strain.", "known_error": "For 17 films, the value at 300 K was a median 0.75 of the measured one, and 0.55 to 1.5 for eight in ten. It told them apart no better than one constant does.", "longitudinal_and_transverse_speeds_km_per_s": [8.42, 5.42], "at_300_k_w_per_m_k": 1.5, "at_high_temperature_w_per_m_k": 2.0}, "thermodynamics": {"method": "Our harmonic sums over the same r²SCAN+rVV10 modes of our DFT code, at constant volume.", "known_error": "They weren't checked against measurements. They leave out anharmonicity, expansion, the glass transition and the configurational entropy.", "heat_capacity_j_per_g_k": {"100 K": 0.185, "150 K": 0.365, "200 K": 0.542, "250 K": 0.702, "300 K": 0.837, "400 K": 1.04, "500 K": 1.17, "600 K": 1.26}, "vibrational_entropy_at_300_k_j_per_k_and_mole_of_atoms": 9.26, "zero_point_energy_mev_per_atom": 136.0}, "vibrations": {"method": "Our sums over the same harmonic r²SCAN+rVV10 modes and Allen–Feldman diffusivities of our DFT code, with the cells pooled. A participation ratio is 1 where all atoms share a mode's energy equally.", "known_error": "They weren't checked against measurements. In four cells of various glasses, VASP's wavenumbers agreed within about 5 cm⁻¹ (root mean square). So small a cell describes the lowest band poorly, and overstates a localised mode's participation ratio.", "columns": ["per cent of the modes", "their mean diffusivity in mm²/s", "per cent of the conductivity at 300 K", "their mean participation ratio at Γ", "per cent of the infrared intensity at Γ, by the Born charges of cells 2, 4 and 5"], "by_wavenumber_per_cm": {"0 to 200": [6.1, 1.366, 33.1, 0.32, 0.3], "200 to 400": [23.4, 0.564, 45.9, 0.34, 2.5], "400 to 600": [18.1, 0.265, 13.0, 0.29, 8.9], "600 to 800": [23.1, 0.146, 5.8, 0.23, 51.5], "800 to 1000": [17.3, 0.106, 2.1, 0.14, 24.6], "1000 to 1200": [3.5, 0.02, 0.0, 0.03, 4.1], "1200 to 1400": [0.5, 0.004, 0.0, 0.02, 0.2], "1400 to 1600": [0.1, 0.017, 0.0, 0.01, 0.9], "1600 to 1800": [0.1, 0.004, 0.0, 0.01, 0.6], "1800 to 2000": [0.1, 0.012, 0.0, 0.01, 1.0], "2000 to 2200": [3.6, 0.004, 0.0, 0.01, 4.4], "2200 to 2400": [1.0, 0.002, 0.0, 0.01, 0.6], "2600 to 2800": [0.1, 0.0, 0.0, 0.01, 0.2], "2800 to 3000": [1.4, 0.0, 0.0, 0.01, 0.2], "3000 to 3200": [1.8, 0.0, 0.0, 0.01, 0.1]}}, "dielectric_response": {"method": "Perturbation theory in r²SCAN+rVV10 by our DFT code, on a shifted 2×2×2 mesh, with the ions' part from the harmonic modes at Γ. One soft mode can dominate that part in a cell, so these are medians over cells 2, 4 and 5.", "known_error": "These weren't checked against measurements, and defect levels in a quenched cell's gap can inflate them. In 16 cells the electronic constant was a median 7% above that of a method in VASP, and the static one 11%.", "electronic_dielectric_constant": 5.43, "static_dielectric_constant": 8.09, "mean_born_charges_e": {"C": -2.12, "H": -0.32, "Si": 2.33}}, "notes_on_the_results": {"remarks": ["1 of the 6 melts ended with crystallites or stacked layers, and is left out."]}, "run_times": ["r²SCAN+rVV10 relaxation, perturbation theory and Allen–Feldman sums in our DFT code, 2 runs (118 atoms): 632 to 674 s each on 16 vCPUs (AMD EPYC).", "r²SCAN+rVV10 relaxation, perturbation theory with a field and Allen–Feldman sums in our DFT code, 3 runs (118 to 124 atoms): 618 to 835 s each on 16 vCPUs (AMD EPYC)."]}